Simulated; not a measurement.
{"series": "X• + H₂ → X–H + H (X is the site's own atom), at the dangling bond that H107 leaves in a stack of SiO₂ on relaxed Si₀.₇₅Ge₀.₂₅(001), and in stacks of the same bonding, by the channel's share of Ge", "what_changes": "the channel's share of Ge", "about": "These values are gathered from the members' own records, and the series may have further members that aren't given here. A pair of members is compared in the methods that have both. The methods disagree on it if two put it in opposite orders, each by more than any stated margin, and it's otherwise too close to tell if one is within that margin. Signs are counted likewise. A percentage is null where the mean size is within the margin. Agreement between methods doesn't show that they're right.", "quantities": [{"quantity": "the barrier from the start, in eV", "methods_and_checks": [{"for": ["25%: a dangling bond on Ge, backed by two Si and one Ge, with Si₀.₇₅Ge₀.₂₅"], "about": "Plane-wave PAW DFT, with waves that fade out about a cutoff of 510 eV and end at 561, the one k-point (¼, ¼, ¼) and 0.01 eV of Gaussian smearing. A learned potential proposed each route, and r²SCAN and HSE06 each relaxed its ends and its elastic band, unless a member's note says otherwise. The other hybrids are single points on HSE06's path, and the other functionals on r²SCAN's. Each member has its own lowest route, so the partner atoms can differ, as well as what the series changes. A route has a start and an end. Each is this route's own local minimum, with the reactants or the products side by side, and their lowest form can lie well under it. A site alone was relaxed once from the clean stack's structure, with no search for lower forms. Against 10 measured activation energies of H₂'s reaction with dangling bonds and of the H's loss, with zero-point terms, HSE06 was 0.35 eV off on average (16% of their size). That missed our marks, but beat predicting no change between like cases. The others' mean misses were: HISS 0.36 eV (17%), r²SCAN 0.39 eV (18%). At the Si and Ge of a channel, its barriers counted from H₂ in the gas were on average 0.33 eV too low (21%), and its energies to free an H atom 0.48 eV too high (18%). Some of the measured barriers count from H₂ dissolved in the oxide, which could move that first error by 0.1 eV (6%) either way. Those are all in Si, SiGe, SiC or SiO₂, and no other material's, passivant's or step's energy was checked. On SiO₂ on relaxed Si₀.₇₅Ge₀.₂₅(001): The alloy's order has two planes of pure Si and two of half Ge in turn, which a trend with depth will follow."}, {"for": ["50%: a dangling bond on Ge, backed by two Si and one Ge, with Si₀.₅Ge₀.₅"], "about": "Plane-wave PAW DFT, with waves that fade out about a cutoff of 510 eV and end at 561, the one k-point (¼, ¼, ¼) and 0.01 eV of Gaussian smearing. A learned potential proposed each route, and r²SCAN and HSE06 each relaxed its ends and its elastic band, unless a member's note says otherwise. The other hybrids are single points on HSE06's path, and the other functionals on r²SCAN's. Each member has its own lowest route, so the partner atoms can differ, as well as what the series changes. A route has a start and an end. Each is this route's own local minimum, with the reactants or the products side by side, and their lowest form can lie well under it. A site alone was relaxed once from the clean stack's structure, with no search for lower forms. Against 10 measured activation energies of H₂'s reaction with dangling bonds and of the H's loss, with zero-point terms, HSE06 was 0.35 eV off on average (16% of their size). That missed our marks, but beat predicting no change between like cases. The others' mean misses were: HISS 0.36 eV (17%), r²SCAN 0.39 eV (18%). At the Si and Ge of a channel, its barriers counted from H₂ in the gas were on average 0.33 eV too low (21%), and its energies to free an H atom 0.48 eV too high (18%). Some of the measured barriers count from H₂ dissolved in the oxide, which could move that first error by 0.1 eV (6%) either way. Those are all in Si, SiGe, SiC or SiO₂, and no other material's, passivant's or step's energy was checked."}, {"for": ["75%: a dangling bond on Ge, backed by two Si and one Ge, with Si₀.₂₅Ge₀.₇₅"], "about": "Plane-wave PAW DFT, with waves that fade out about a cutoff of 510 eV and end at 561, the one k-point (¼, ¼, ¼) and 0.01 eV of Gaussian smearing. A learned potential proposed each route, and r²SCAN and HSE06 each relaxed its ends and its elastic band, unless a member's note says otherwise. The other hybrids are single points on HSE06's path, and the other functionals on r²SCAN's. Each member has its own lowest route, so the partner atoms can differ, as well as what the series changes. A route has a start and an end. Each is this route's own local minimum, with the reactants or the products side by side, and their lowest form can lie well under it. A site alone was relaxed once from the clean stack's structure, with no search for lower forms. Against 10 measured activation energies of H₂'s reaction with dangling bonds and of the H's loss, with zero-point terms, HSE06 was 0.35 eV off on average (16% of their size). That missed our marks, but beat predicting no change between like cases. The others' mean misses were: HISS 0.36 eV (17%), r²SCAN 0.39 eV (18%). At the Si and Ge of a channel, its barriers counted from H₂ in the gas were on average 0.33 eV too low (21%), and its energies to free an H atom 0.48 eV too high (18%). Some of the measured barriers count from H₂ dissolved in the oxide, which could move that first error by 0.1 eV (6%) either way. Those are all in Si, SiGe, SiC or SiO₂, and no other material's, passivant's or step's energy was checked. On SiO₂ on relaxed Si₀.₂₅Ge₀.₇₅(001): The alloy's order has two planes of pure Ge and two of half Ge in turn, which a trend with depth will follow."}], "members": [{"member": "25%: a dangling bond on Ge, backed by two Si and one Ge, with Si₀.₇₅Ge₀.₂₅", "note": "In HSE06 and r²SCAN the H that is given off ends bonded to Si92, and not as a free atom. In HSE06 the program warned that an end may lie above its minimum, which would make the barrier from it too low. In r²SCAN another route's start, with the reactants placed otherwise, lies 0.08 eV under this one's, so the barrier from there is that much higher.", "HSE06": 1.32, "HISS": 1.32, "LC-ωPBE": 1.24, "r²SCAN": 1.27, "r²SCAN+rVV10": 1.25, "RPBE": 1.38}, {"member": "50%: a dangling bond on Ge, backed by two Si and one Ge, with Si₀.₅Ge₀.₅", "note": "In HSE06 and r²SCAN the H that is given off ends bonded to Si92, and not as a free atom. In HSE06 the program warned that an end may lie above its minimum, which would make the barrier from it too low.", "HSE06": 1.36, "HISS": 1.36, "LC-ωPBE": 1.26, "r²SCAN": 1.32, "r²SCAN+rVV10": 1.31, "RPBE": 1.45}, {"member": "75%: a dangling bond on Ge, backed by two Si and one Ge, with Si₀.₂₅Ge₀.₇₅", "note": "In HSE06 and r²SCAN the H that is given off ends bonded to Si92, and not as a free atom.", "HSE06": 1.39, "HISS": 1.38, "LC-ωPBE": 1.29, "r²SCAN": 1.35, "r²SCAN+rVV10": 1.34, "RPBE": 1.49}], "agreement": {"margin": 0.05, "all methods": {"on_each_member's_sign": {"agree": 3, "disagree": 0}, "on_each_pair's_order": {"agree": 0, "disagree": 0, "too_close_to_tell": 3}}, "HISS against HSE06": {"on_each_member's_sign": {"agree": 3, "disagree": 0}, "on_each_pair's_order": {"agree": 1, "disagree": 0, "too_close_to_tell": 2}, "mean_difference": -0.00333, "mean_absolute_difference_as_percent_of_the_mean_size": 0.2, "mean_absolute_difference_in_changes_between_members_as_percent_of_their_mean_size": null}, "LC-ωPBE against HSE06": {"on_each_member's_sign": {"agree": 3, "disagree": 0}, "on_each_pair's_order": {"agree": 0, "disagree": 0, "too_close_to_tell": 3}, "mean_difference": -0.0933, "mean_absolute_difference_as_percent_of_the_mean_size": 6.9, "mean_absolute_difference_in_changes_between_members_as_percent_of_their_mean_size": null}, "r²SCAN against HSE06": {"on_each_member's_sign": {"agree": 3, "disagree": 0}, "on_each_pair's_order": {"agree": 1, "disagree": 0, "too_close_to_tell": 2}, "mean_difference": -0.0433, "mean_absolute_difference_as_percent_of_the_mean_size": 3.2, "mean_absolute_difference_in_changes_between_members_as_percent_of_their_mean_size": null}, "r²SCAN+rVV10 against HSE06": {"on_each_member's_sign": {"agree": 3, "disagree": 0}, "on_each_pair's_order": {"agree": 1, "disagree": 0, "too_close_to_tell": 2}, "mean_difference": -0.0567, "mean_absolute_difference_as_percent_of_the_mean_size": 4.2, "mean_absolute_difference_in_changes_between_members_as_percent_of_their_mean_size": null}, "RPBE against HSE06": {"on_each_member's_sign": {"agree": 3, "disagree": 0}, "on_each_pair's_order": {"agree": 1, "disagree": 0, "too_close_to_tell": 2}, "mean_difference": 0.0833, "mean_absolute_difference_as_percent_of_the_mean_size": 6.1, "mean_absolute_difference_in_changes_between_members_as_percent_of_their_mean_size": null}}}, {"quantity": "the reverse barrier, in eV", "methods_and_checks": [{"for": ["25%: a dangling bond on Ge, backed by two Si and one Ge, with Si₀.₇₅Ge₀.₂₅"], "about": "Plane-wave PAW DFT, with waves that fade out about a cutoff of 510 eV and end at 561, the one k-point (¼, ¼, ¼) and 0.01 eV of Gaussian smearing. A learned potential proposed each route, and r²SCAN and HSE06 each relaxed its ends and its elastic band, unless a member's note says otherwise. The other hybrids are single points on HSE06's path, and the other functionals on r²SCAN's. Each member has its own lowest route, so the partner atoms can differ, as well as what the series changes. A route has a start and an end. Each is this route's own local minimum, with the reactants or the products side by side, and their lowest form can lie well under it. A site alone was relaxed once from the clean stack's structure, with no search for lower forms. Against 10 measured activation energies of H₂'s reaction with dangling bonds and of the H's loss, with zero-point terms, HSE06 was 0.35 eV off on average (16% of their size). That missed our marks, but beat predicting no change between like cases. The others' mean misses were: HISS 0.36 eV (17%), r²SCAN 0.39 eV (18%). At the Si and Ge of a channel, its barriers counted from H₂ in the gas were on average 0.33 eV too low (21%), and its energies to free an H atom 0.48 eV too high (18%). Some of the measured barriers count from H₂ dissolved in the oxide, which could move that first error by 0.1 eV (6%) either way. Those are all in Si, SiGe, SiC or SiO₂, and no other material's, passivant's or step's energy was checked. On SiO₂ on relaxed Si₀.₇₅Ge₀.₂₅(001): The alloy's order has two planes of pure Si and two of half Ge in turn, which a trend with depth will follow."}, {"for": ["50%: a dangling bond on Ge, backed by two Si and one Ge, with Si₀.₅Ge₀.₅"], "about": "Plane-wave PAW DFT, with waves that fade out about a cutoff of 510 eV and end at 561, the one k-point (¼, ¼, ¼) and 0.01 eV of Gaussian smearing. A learned potential proposed each route, and r²SCAN and HSE06 each relaxed its ends and its elastic band, unless a member's note says otherwise. The other hybrids are single points on HSE06's path, and the other functionals on r²SCAN's. Each member has its own lowest route, so the partner atoms can differ, as well as what the series changes. A route has a start and an end. Each is this route's own local minimum, with the reactants or the products side by side, and their lowest form can lie well under it. A site alone was relaxed once from the clean stack's structure, with no search for lower forms. Against 10 measured activation energies of H₂'s reaction with dangling bonds and of the H's loss, with zero-point terms, HSE06 was 0.35 eV off on average (16% of their size). That missed our marks, but beat predicting no change between like cases. The others' mean misses were: HISS 0.36 eV (17%), r²SCAN 0.39 eV (18%). At the Si and Ge of a channel, its barriers counted from H₂ in the gas were on average 0.33 eV too low (21%), and its energies to free an H atom 0.48 eV too high (18%). Some of the measured barriers count from H₂ dissolved in the oxide, which could move that first error by 0.1 eV (6%) either way. Those are all in Si, SiGe, SiC or SiO₂, and no other material's, passivant's or step's energy was checked."}, {"for": ["75%: a dangling bond on Ge, backed by two Si and one Ge, with Si₀.₂₅Ge₀.₇₅"], "about": "Plane-wave PAW DFT, with waves that fade out about a cutoff of 510 eV and end at 561, the one k-point (¼, ¼, ¼) and 0.01 eV of Gaussian smearing. A learned potential proposed each route, and r²SCAN and HSE06 each relaxed its ends and its elastic band, unless a member's note says otherwise. The other hybrids are single points on HSE06's path, and the other functionals on r²SCAN's. Each member has its own lowest route, so the partner atoms can differ, as well as what the series changes. A route has a start and an end. Each is this route's own local minimum, with the reactants or the products side by side, and their lowest form can lie well under it. A site alone was relaxed once from the clean stack's structure, with no search for lower forms. Against 10 measured activation energies of H₂'s reaction with dangling bonds and of the H's loss, with zero-point terms, HSE06 was 0.35 eV off on average (16% of their size). That missed our marks, but beat predicting no change between like cases. The others' mean misses were: HISS 0.36 eV (17%), r²SCAN 0.39 eV (18%). At the Si and Ge of a channel, its barriers counted from H₂ in the gas were on average 0.33 eV too low (21%), and its energies to free an H atom 0.48 eV too high (18%). Some of the measured barriers count from H₂ dissolved in the oxide, which could move that first error by 0.1 eV (6%) either way. Those are all in Si, SiGe, SiC or SiO₂, and no other material's, passivant's or step's energy was checked. On SiO₂ on relaxed Si₀.₂₅Ge₀.₇₅(001): The alloy's order has two planes of pure Ge and two of half Ge in turn, which a trend with depth will follow."}], "members": [{"member": "25%: a dangling bond on Ge, backed by two Si and one Ge, with Si₀.₇₅Ge₀.₂₅", "note": "In HSE06 and r²SCAN the H that is given off ends bonded to Si92, and not as a free atom. In HSE06 the program warned that an end may lie above its minimum, which would make the barrier from it too low. In r²SCAN another route's start, with the reactants placed otherwise, lies 0.08 eV under this one's, so the barrier from there is that much higher.", "HSE06": 0.91, "HISS": 0.92, "LC-ωPBE": 0.89, "r²SCAN": 0.89, "r²SCAN+rVV10": 0.87, "RPBE": 0.94}, {"member": "50%: a dangling bond on Ge, backed by two Si and one Ge, with Si₀.₅Ge₀.₅", "note": "In HSE06 and r²SCAN the H that is given off ends bonded to Si92, and not as a free atom. In HSE06 the program warned that an end may lie above its minimum, which would make the barrier from it too low.", "HSE06": 0.95, "HISS": 0.96, "LC-ωPBE": 0.93, "r²SCAN": 0.93, "r²SCAN+rVV10": 0.91, "RPBE": 0.98}, {"member": "75%: a dangling bond on Ge, backed by two Si and one Ge, with Si₀.₂₅Ge₀.₇₅", "note": "In HSE06 and r²SCAN the H that is given off ends bonded to Si92, and not as a free atom.", "HSE06": 1.15, "HISS": 1.16, "r²SCAN": 1.13, "r²SCAN+rVV10": 1.11}], "agreement": {"margin": 0.05, "all methods": {"on_each_member's_sign": {"agree": 3, "disagree": 0}, "on_each_pair's_order": {"agree": 2, "disagree": 0, "too_close_to_tell": 1}}, "HISS against HSE06": {"on_each_member's_sign": {"agree": 3, "disagree": 0}, "on_each_pair's_order": {"agree": 2, "disagree": 0, "too_close_to_tell": 1}, "mean_difference": 0.01, "mean_absolute_difference_as_percent_of_the_mean_size": 1.0, "mean_absolute_difference_in_changes_between_members_as_percent_of_their_mean_size": 0.0}, "r²SCAN against HSE06": {"on_each_member's_sign": {"agree": 3, "disagree": 0}, "on_each_pair's_order": {"agree": 2, "disagree": 0, "too_close_to_tell": 1}, "mean_difference": -0.02, "mean_absolute_difference_as_percent_of_the_mean_size": 2.0, "mean_absolute_difference_in_changes_between_members_as_percent_of_their_mean_size": 0.0}, "r²SCAN+rVV10 against HSE06": {"on_each_member's_sign": {"agree": 3, "disagree": 0}, "on_each_pair's_order": {"agree": 2, "disagree": 0, "too_close_to_tell": 1}, "mean_difference": -0.04, "mean_absolute_difference_as_percent_of_the_mean_size": 4.0, "mean_absolute_difference_in_changes_between_members_as_percent_of_their_mean_size": 0.0}, "LC-ωPBE against HSE06": {"on_each_member's_sign": {"agree": 2, "disagree": 0}, "on_each_pair's_order": {"agree": 0, "disagree": 0, "too_close_to_tell": 1}, "mean_difference": -0.02, "mean_absolute_difference_as_percent_of_the_mean_size": 2.2, "mean_absolute_difference_in_changes_between_members_as_percent_of_their_mean_size": null}, "RPBE against HSE06": {"on_each_member's_sign": {"agree": 2, "disagree": 0}, "on_each_pair's_order": {"agree": 0, "disagree": 0, "too_close_to_tell": 1}, "mean_difference": 0.03, "mean_absolute_difference_as_percent_of_the_mean_size": 3.2, "mean_absolute_difference_in_changes_between_members_as_percent_of_their_mean_size": null}}}, {"quantity": "the reaction energy, in eV", "methods_and_checks": [{"for": ["25%: a dangling bond on Ge, backed by two Si and one Ge, with Si₀.₇₅Ge₀.₂₅"], "about": "Plane-wave PAW DFT, with waves that fade out about a cutoff of 510 eV and end at 561, the one k-point (¼, ¼, ¼) and 0.01 eV of Gaussian smearing. A learned potential proposed each route, and r²SCAN and HSE06 each relaxed its ends and its elastic band, unless a member's note says otherwise. The other hybrids are single points on HSE06's path, and the other functionals on r²SCAN's. Each member has its own lowest route, so the partner atoms can differ, as well as what the series changes. A route has a start and an end. Each is this route's own local minimum, with the reactants or the products side by side, and their lowest form can lie well under it. A site alone was relaxed once from the clean stack's structure, with no search for lower forms. Against 10 measured activation energies of H₂'s reaction with dangling bonds and of the H's loss, with zero-point terms, HSE06 was 0.35 eV off on average (16% of their size). That missed our marks, but beat predicting no change between like cases. The others' mean misses were: HISS 0.36 eV (17%), r²SCAN 0.39 eV (18%). At the Si and Ge of a channel, its barriers counted from H₂ in the gas were on average 0.33 eV too low (21%), and its energies to free an H atom 0.48 eV too high (18%). Some of the measured barriers count from H₂ dissolved in the oxide, which could move that first error by 0.1 eV (6%) either way. Those are all in Si, SiGe, SiC or SiO₂, and no other material's, passivant's or step's energy was checked. On SiO₂ on relaxed Si₀.₇₅Ge₀.₂₅(001): The alloy's order has two planes of pure Si and two of half Ge in turn, which a trend with depth will follow."}, {"for": ["50%: a dangling bond on Ge, backed by two Si and one Ge, with Si₀.₅Ge₀.₅"], "about": "Plane-wave PAW DFT, with waves that fade out about a cutoff of 510 eV and end at 561, the one k-point (¼, ¼, ¼) and 0.01 eV of Gaussian smearing. A learned potential proposed each route, and r²SCAN and HSE06 each relaxed its ends and its elastic band, unless a member's note says otherwise. The other hybrids are single points on HSE06's path, and the other functionals on r²SCAN's. Each member has its own lowest route, so the partner atoms can differ, as well as what the series changes. A route has a start and an end. Each is this route's own local minimum, with the reactants or the products side by side, and their lowest form can lie well under it. A site alone was relaxed once from the clean stack's structure, with no search for lower forms. Against 10 measured activation energies of H₂'s reaction with dangling bonds and of the H's loss, with zero-point terms, HSE06 was 0.35 eV off on average (16% of their size). That missed our marks, but beat predicting no change between like cases. The others' mean misses were: HISS 0.36 eV (17%), r²SCAN 0.39 eV (18%). At the Si and Ge of a channel, its barriers counted from H₂ in the gas were on average 0.33 eV too low (21%), and its energies to free an H atom 0.48 eV too high (18%). Some of the measured barriers count from H₂ dissolved in the oxide, which could move that first error by 0.1 eV (6%) either way. Those are all in Si, SiGe, SiC or SiO₂, and no other material's, passivant's or step's energy was checked."}, {"for": ["75%: a dangling bond on Ge, backed by two Si and one Ge, with Si₀.₂₅Ge₀.₇₅"], "about": "Plane-wave PAW DFT, with waves that fade out about a cutoff of 510 eV and end at 561, the one k-point (¼, ¼, ¼) and 0.01 eV of Gaussian smearing. A learned potential proposed each route, and r²SCAN and HSE06 each relaxed its ends and its elastic band, unless a member's note says otherwise. The other hybrids are single points on HSE06's path, and the other functionals on r²SCAN's. Each member has its own lowest route, so the partner atoms can differ, as well as what the series changes. A route has a start and an end. Each is this route's own local minimum, with the reactants or the products side by side, and their lowest form can lie well under it. A site alone was relaxed once from the clean stack's structure, with no search for lower forms. Against 10 measured activation energies of H₂'s reaction with dangling bonds and of the H's loss, with zero-point terms, HSE06 was 0.35 eV off on average (16% of their size). That missed our marks, but beat predicting no change between like cases. The others' mean misses were: HISS 0.36 eV (17%), r²SCAN 0.39 eV (18%). At the Si and Ge of a channel, its barriers counted from H₂ in the gas were on average 0.33 eV too low (21%), and its energies to free an H atom 0.48 eV too high (18%). Some of the measured barriers count from H₂ dissolved in the oxide, which could move that first error by 0.1 eV (6%) either way. Those are all in Si, SiGe, SiC or SiO₂, and no other material's, passivant's or step's energy was checked. On SiO₂ on relaxed Si₀.₂₅Ge₀.₇₅(001): The alloy's order has two planes of pure Ge and two of half Ge in turn, which a trend with depth will follow."}], "members": [{"member": "25%: a dangling bond on Ge, backed by two Si and one Ge, with Si₀.₇₅Ge₀.₂₅", "note": "In HSE06 and r²SCAN the H that is given off ends bonded to Si92, and not as a free atom. In HSE06 the program warned that an end may lie above its minimum, which would make the barrier from it too low. In r²SCAN another route's start, with the reactants placed otherwise, lies 0.08 eV under this one's, so the barrier from there is that much higher.", "HSE06": 0.41, "HISS": 0.4, "LC-ωPBE": 0.35, "r²SCAN": 0.39, "r²SCAN+rVV10": 0.39, "RPBE": 0.43}, {"member": "50%: a dangling bond on Ge, backed by two Si and one Ge, with Si₀.₅Ge₀.₅", "note": "In HSE06 and r²SCAN the H that is given off ends bonded to Si92, and not as a free atom. In HSE06 the program warned that an end may lie above its minimum, which would make the barrier from it too low.", "HSE06": 0.42, "HISS": 0.4, "LC-ωPBE": 0.33, "r²SCAN": 0.39, "r²SCAN+rVV10": 0.4, "RPBE": 0.47}, {"member": "75%: a dangling bond on Ge, backed by two Si and one Ge, with Si₀.₂₅Ge₀.₇₅", "note": "In HSE06 and r²SCAN the H that is given off ends bonded to Si92, and not as a free atom.", "HSE06": 0.24, "HISS": 0.22, "r²SCAN": 0.22, "r²SCAN+rVV10": 0.23}], "agreement": {"margin": 0.05, "all methods": {"on_each_member's_sign": {"agree": 3, "disagree": 0}, "on_each_pair's_order": {"agree": 2, "disagree": 0, "too_close_to_tell": 1}}, "HISS against HSE06": {"on_each_member's_sign": {"agree": 3, "disagree": 0}, "on_each_pair's_order": {"agree": 2, "disagree": 0, "too_close_to_tell": 1}, "mean_difference": -0.0167, "mean_absolute_difference_as_percent_of_the_mean_size": 4.7, "mean_absolute_difference_in_changes_between_members_as_percent_of_their_mean_size": 5.6}, "r²SCAN against HSE06": {"on_each_member's_sign": {"agree": 3, "disagree": 0}, "on_each_pair's_order": {"agree": 2, "disagree": 0, "too_close_to_tell": 1}, "mean_difference": -0.0233, "mean_absolute_difference_as_percent_of_the_mean_size": 6.5, "mean_absolute_difference_in_changes_between_members_as_percent_of_their_mean_size": 5.6}, "r²SCAN+rVV10 against HSE06": {"on_each_member's_sign": {"agree": 3, "disagree": 0}, "on_each_pair's_order": {"agree": 2, "disagree": 0, "too_close_to_tell": 1}, "mean_difference": -0.0167, "mean_absolute_difference_as_percent_of_the_mean_size": 4.7, "mean_absolute_difference_in_changes_between_members_as_percent_of_their_mean_size": 5.6}, "LC-ωPBE against HSE06": {"on_each_member's_sign": {"agree": 2, "disagree": 0}, "on_each_pair's_order": {"agree": 0, "disagree": 0, "too_close_to_tell": 1}, "mean_difference": -0.075, "mean_absolute_difference_as_percent_of_the_mean_size": 18.1, "mean_absolute_difference_in_changes_between_members_as_percent_of_their_mean_size": null}, "RPBE against HSE06": {"on_each_member's_sign": {"agree": 2, "disagree": 0}, "on_each_pair's_order": {"agree": 0, "disagree": 0, "too_close_to_tell": 1}, "mean_difference": 0.035, "mean_absolute_difference_as_percent_of_the_mean_size": 8.4, "mean_absolute_difference_in_changes_between_members_as_percent_of_their_mean_size": null}}}, {"quantity": "the top's height over the separated reactants, with the site neutral, any molecule in the gas and any carrier at the band edge of the material that each member names, in eV", "methods_and_checks": [{"for": ["25%: a dangling bond on Ge, backed by two Si and one Ge, with Si₀.₇₅Ge₀.₂₅"], "about": "Plane-wave PAW DFT, with waves that fade out about a cutoff of 510 eV and end at 561, the one k-point (¼, ¼, ¼) and 0.01 eV of Gaussian smearing. A learned potential proposed each route, and r²SCAN and HSE06 each relaxed its ends and its elastic band, unless a member's note says otherwise. The other hybrids are single points on HSE06's path, and the other functionals on r²SCAN's. Each member has its own lowest route, so the partner atoms can differ, as well as what the series changes. A route has a start and an end. Each is this route's own local minimum, with the reactants or the products side by side, and their lowest form can lie well under it. A site alone was relaxed once from the clean stack's structure, with no search for lower forms. Against 10 measured activation energies of H₂'s reaction with dangling bonds and of the H's loss, with zero-point terms, HSE06 was 0.35 eV off on average (16% of their size). That missed our marks, but beat predicting no change between like cases. The others' mean misses were: HISS 0.36 eV (17%), r²SCAN 0.39 eV (18%). At the Si and Ge of a channel, its barriers counted from H₂ in the gas were on average 0.33 eV too low (21%), and its energies to free an H atom 0.48 eV too high (18%). Some of the measured barriers count from H₂ dissolved in the oxide, which could move that first error by 0.1 eV (6%) either way. Those are all in Si, SiGe, SiC or SiO₂, and no other material's, passivant's or step's energy was checked. On SiO₂ on relaxed Si₀.₇₅Ge₀.₂₅(001): The alloy's order has two planes of pure Si and two of half Ge in turn, which a trend with depth will follow."}, {"for": ["50%: a dangling bond on Ge, backed by two Si and one Ge, with Si₀.₅Ge₀.₅"], "about": "Plane-wave PAW DFT, with waves that fade out about a cutoff of 510 eV and end at 561, the one k-point (¼, ¼, ¼) and 0.01 eV of Gaussian smearing. A learned potential proposed each route, and r²SCAN and HSE06 each relaxed its ends and its elastic band, unless a member's note says otherwise. The other hybrids are single points on HSE06's path, and the other functionals on r²SCAN's. Each member has its own lowest route, so the partner atoms can differ, as well as what the series changes. A route has a start and an end. Each is this route's own local minimum, with the reactants or the products side by side, and their lowest form can lie well under it. A site alone was relaxed once from the clean stack's structure, with no search for lower forms. Against 10 measured activation energies of H₂'s reaction with dangling bonds and of the H's loss, with zero-point terms, HSE06 was 0.35 eV off on average (16% of their size). That missed our marks, but beat predicting no change between like cases. The others' mean misses were: HISS 0.36 eV (17%), r²SCAN 0.39 eV (18%). At the Si and Ge of a channel, its barriers counted from H₂ in the gas were on average 0.33 eV too low (21%), and its energies to free an H atom 0.48 eV too high (18%). Some of the measured barriers count from H₂ dissolved in the oxide, which could move that first error by 0.1 eV (6%) either way. Those are all in Si, SiGe, SiC or SiO₂, and no other material's, passivant's or step's energy was checked."}, {"for": ["75%: a dangling bond on Ge, backed by two Si and one Ge, with Si₀.₂₅Ge₀.₇₅"], "about": "Plane-wave PAW DFT, with waves that fade out about a cutoff of 510 eV and end at 561, the one k-point (¼, ¼, ¼) and 0.01 eV of Gaussian smearing. A learned potential proposed each route, and r²SCAN and HSE06 each relaxed its ends and its elastic band, unless a member's note says otherwise. The other hybrids are single points on HSE06's path, and the other functionals on r²SCAN's. Each member has its own lowest route, so the partner atoms can differ, as well as what the series changes. A route has a start and an end. Each is this route's own local minimum, with the reactants or the products side by side, and their lowest form can lie well under it. A site alone was relaxed once from the clean stack's structure, with no search for lower forms. Against 10 measured activation energies of H₂'s reaction with dangling bonds and of the H's loss, with zero-point terms, HSE06 was 0.35 eV off on average (16% of their size). That missed our marks, but beat predicting no change between like cases. The others' mean misses were: HISS 0.36 eV (17%), r²SCAN 0.39 eV (18%). At the Si and Ge of a channel, its barriers counted from H₂ in the gas were on average 0.33 eV too low (21%), and its energies to free an H atom 0.48 eV too high (18%). Some of the measured barriers count from H₂ dissolved in the oxide, which could move that first error by 0.1 eV (6%) either way. Those are all in Si, SiGe, SiC or SiO₂, and no other material's, passivant's or step's energy was checked. On SiO₂ on relaxed Si₀.₂₅Ge₀.₇₅(001): The alloy's order has two planes of pure Ge and two of half Ge in turn, which a trend with depth will follow."}], "members": [{"member": "25%: a dangling bond on Ge, backed by two Si and one Ge, with Si₀.₇₅Ge₀.₂₅", "note": "In HSE06 and r²SCAN the H that is given off ends bonded to Si92, and not as a free atom. In HSE06 the program warned that an end may lie above its minimum, which would make the barrier from it too low. In r²SCAN another route's start, with the reactants placed otherwise, lies 0.08 eV under this one's, so the barrier from there is that much higher.", "HSE06": 1.64, "HISS": 1.58, "LC-ωPBE": 1.55, "r²SCAN": 1.54, "r²SCAN+rVV10": 1.42, "RPBE": 2.03}, {"member": "50%: a dangling bond on Ge, backed by two Si and one Ge, with Si₀.₅Ge₀.₅", "note": "In HSE06 and r²SCAN the H that is given off ends bonded to Si92, and not as a free atom. In HSE06 the program warned that an end may lie above its minimum, which would make the barrier from it too low.", "HSE06": 1.62, "HISS": 1.55, "LC-ωPBE": 1.51, "r²SCAN": 1.51, "r²SCAN+rVV10": 1.4, "RPBE": 1.99}, {"member": "75%: a dangling bond on Ge, backed by two Si and one Ge, with Si₀.₂₅Ge₀.₇₅", "note": "In HSE06 and r²SCAN the H that is given off ends bonded to Si92, and not as a free atom.", "HSE06": 1.59, "HISS": 1.53, "LC-ωPBE": 1.48, "r²SCAN": 1.5, "r²SCAN+rVV10": 1.39, "RPBE": 1.97}], "agreement": {"margin": 0.05, "all methods": {"on_each_member's_sign": {"agree": 3, "disagree": 0}, "on_each_pair's_order": {"agree": 0, "disagree": 0, "too_close_to_tell": 3}}, "HISS against HSE06": {"on_each_member's_sign": {"agree": 3, "disagree": 0}, "on_each_pair's_order": {"agree": 0, "disagree": 0, "too_close_to_tell": 3}, "mean_difference": -0.0633, "mean_absolute_difference_as_percent_of_the_mean_size": 3.9, "mean_absolute_difference_in_changes_between_members_as_percent_of_their_mean_size": null}, "LC-ωPBE against HSE06": {"on_each_member's_sign": {"agree": 3, "disagree": 0}, "on_each_pair's_order": {"agree": 0, "disagree": 0, "too_close_to_tell": 3}, "mean_difference": -0.103, "mean_absolute_difference_as_percent_of_the_mean_size": 6.4, "mean_absolute_difference_in_changes_between_members_as_percent_of_their_mean_size": null}, "r²SCAN against HSE06": {"on_each_member's_sign": {"agree": 3, "disagree": 0}, "on_each_pair's_order": {"agree": 0, "disagree": 0, "too_close_to_tell": 3}, "mean_difference": -0.1, "mean_absolute_difference_as_percent_of_the_mean_size": 6.2, "mean_absolute_difference_in_changes_between_members_as_percent_of_their_mean_size": null}, "r²SCAN+rVV10 against HSE06": {"on_each_member's_sign": {"agree": 3, "disagree": 0}, "on_each_pair's_order": {"agree": 0, "disagree": 0, "too_close_to_tell": 3}, "mean_difference": -0.213, "mean_absolute_difference_as_percent_of_the_mean_size": 13.2, "mean_absolute_difference_in_changes_between_members_as_percent_of_their_mean_size": null}, "RPBE against HSE06": {"on_each_member's_sign": {"agree": 3, "disagree": 0}, "on_each_pair's_order": {"agree": 0, "disagree": 0, "too_close_to_tell": 3}, "mean_difference": 0.38, "mean_absolute_difference_as_percent_of_the_mean_size": 23.5, "mean_absolute_difference_in_changes_between_members_as_percent_of_their_mean_size": null}}}, {"quantity": "the reaction energy between the separated reactants and products, in eV", "methods_and_checks": [{"for": ["25%: a dangling bond on Ge, backed by two Si and one Ge, with Si₀.₇₅Ge₀.₂₅"], "about": "Plane-wave PAW DFT, with waves that fade out about a cutoff of 510 eV and end at 561, the one k-point (¼, ¼, ¼) and 0.01 eV of Gaussian smearing. A learned potential proposed each route, and r²SCAN and HSE06 each relaxed its ends and its elastic band, unless a member's note says otherwise. The other hybrids are single points on HSE06's path, and the other functionals on r²SCAN's. Each member has its own lowest route, so the partner atoms can differ, as well as what the series changes. A route has a start and an end. Each is this route's own local minimum, with the reactants or the products side by side, and their lowest form can lie well under it. A site alone was relaxed once from the clean stack's structure, with no search for lower forms. Against 10 measured activation energies of H₂'s reaction with dangling bonds and of the H's loss, with zero-point terms, HSE06 was 0.35 eV off on average (16% of their size). That missed our marks, but beat predicting no change between like cases. The others' mean misses were: HISS 0.36 eV (17%), r²SCAN 0.39 eV (18%). At the Si and Ge of a channel, its barriers counted from H₂ in the gas were on average 0.33 eV too low (21%), and its energies to free an H atom 0.48 eV too high (18%). Some of the measured barriers count from H₂ dissolved in the oxide, which could move that first error by 0.1 eV (6%) either way. Those are all in Si, SiGe, SiC or SiO₂, and no other material's, passivant's or step's energy was checked. On SiO₂ on relaxed Si₀.₇₅Ge₀.₂₅(001): The alloy's order has two planes of pure Si and two of half Ge in turn, which a trend with depth will follow."}, {"for": ["50%: a dangling bond on Ge, backed by two Si and one Ge, with Si₀.₅Ge₀.₅"], "about": "Plane-wave PAW DFT, with waves that fade out about a cutoff of 510 eV and end at 561, the one k-point (¼, ¼, ¼) and 0.01 eV of Gaussian smearing. A learned potential proposed each route, and r²SCAN and HSE06 each relaxed its ends and its elastic band, unless a member's note says otherwise. The other hybrids are single points on HSE06's path, and the other functionals on r²SCAN's. Each member has its own lowest route, so the partner atoms can differ, as well as what the series changes. A route has a start and an end. Each is this route's own local minimum, with the reactants or the products side by side, and their lowest form can lie well under it. A site alone was relaxed once from the clean stack's structure, with no search for lower forms. Against 10 measured activation energies of H₂'s reaction with dangling bonds and of the H's loss, with zero-point terms, HSE06 was 0.35 eV off on average (16% of their size). That missed our marks, but beat predicting no change between like cases. The others' mean misses were: HISS 0.36 eV (17%), r²SCAN 0.39 eV (18%). At the Si and Ge of a channel, its barriers counted from H₂ in the gas were on average 0.33 eV too low (21%), and its energies to free an H atom 0.48 eV too high (18%). Some of the measured barriers count from H₂ dissolved in the oxide, which could move that first error by 0.1 eV (6%) either way. Those are all in Si, SiGe, SiC or SiO₂, and no other material's, passivant's or step's energy was checked."}, {"for": ["75%: a dangling bond on Ge, backed by two Si and one Ge, with Si₀.₂₅Ge₀.₇₅"], "about": "Plane-wave PAW DFT, with waves that fade out about a cutoff of 510 eV and end at 561, the one k-point (¼, ¼, ¼) and 0.01 eV of Gaussian smearing. A learned potential proposed each route, and r²SCAN and HSE06 each relaxed its ends and its elastic band, unless a member's note says otherwise. The other hybrids are single points on HSE06's path, and the other functionals on r²SCAN's. Each member has its own lowest route, so the partner atoms can differ, as well as what the series changes. A route has a start and an end. Each is this route's own local minimum, with the reactants or the products side by side, and their lowest form can lie well under it. A site alone was relaxed once from the clean stack's structure, with no search for lower forms. Against 10 measured activation energies of H₂'s reaction with dangling bonds and of the H's loss, with zero-point terms, HSE06 was 0.35 eV off on average (16% of their size). That missed our marks, but beat predicting no change between like cases. The others' mean misses were: HISS 0.36 eV (17%), r²SCAN 0.39 eV (18%). At the Si and Ge of a channel, its barriers counted from H₂ in the gas were on average 0.33 eV too low (21%), and its energies to free an H atom 0.48 eV too high (18%). Some of the measured barriers count from H₂ dissolved in the oxide, which could move that first error by 0.1 eV (6%) either way. Those are all in Si, SiGe, SiC or SiO₂, and no other material's, passivant's or step's energy was checked. On SiO₂ on relaxed Si₀.₂₅Ge₀.₇₅(001): The alloy's order has two planes of pure Ge and two of half Ge in turn, which a trend with depth will follow."}], "members": [{"member": "25%: a dangling bond on Ge, backed by two Si and one Ge, with Si₀.₇₅Ge₀.₂₅", "note": "In HSE06 and r²SCAN the H that is given off ends bonded to Si92, and not as a free atom. In HSE06 the program warned that an end may lie above its minimum, which would make the barrier from it too low. In r²SCAN another route's start, with the reactants placed otherwise, lies 0.08 eV under this one's, so the barrier from there is that much higher.", "HSE06": 1.5, "HISS": 1.39, "LC-ωPBE": 1.31, "r²SCAN": 1.59, "r²SCAN+rVV10": 1.56, "RPBE": 1.81}, {"member": "50%: a dangling bond on Ge, backed by two Si and one Ge, with Si₀.₅Ge₀.₅", "note": "In HSE06 and r²SCAN the H that is given off ends bonded to Si92, and not as a free atom. In HSE06 the program warned that an end may lie above its minimum, which would make the barrier from it too low.", "HSE06": 1.49, "HISS": 1.38, "LC-ωPBE": 1.29, "r²SCAN": 1.58, "r²SCAN+rVV10": 1.54, "RPBE": 1.79}, {"member": "75%: a dangling bond on Ge, backed by two Si and one Ge, with Si₀.₂₅Ge₀.₇₅", "note": "In HSE06 and r²SCAN the H that is given off ends bonded to Si92, and not as a free atom.", "HSE06": 1.47, "HISS": 1.37, "LC-ωPBE": 1.27, "r²SCAN": 1.57, "r²SCAN+rVV10": 1.53, "RPBE": 1.77}], "agreement": {"margin": 0.05, "all methods": {"on_each_member's_sign": {"agree": 3, "disagree": 0}, "on_each_pair's_order": {"agree": 0, "disagree": 0, "too_close_to_tell": 3}}, "HISS against HSE06": {"on_each_member's_sign": {"agree": 3, "disagree": 0}, "on_each_pair's_order": {"agree": 0, "disagree": 0, "too_close_to_tell": 3}, "mean_difference": -0.107, "mean_absolute_difference_as_percent_of_the_mean_size": 7.2, "mean_absolute_difference_in_changes_between_members_as_percent_of_their_mean_size": null}, "LC-ωPBE against HSE06": {"on_each_member's_sign": {"agree": 3, "disagree": 0}, "on_each_pair's_order": {"agree": 0, "disagree": 0, "too_close_to_tell": 3}, "mean_difference": -0.197, "mean_absolute_difference_as_percent_of_the_mean_size": 13.2, "mean_absolute_difference_in_changes_between_members_as_percent_of_their_mean_size": null}, "r²SCAN against HSE06": {"on_each_member's_sign": {"agree": 3, "disagree": 0}, "on_each_pair's_order": {"agree": 0, "disagree": 0, "too_close_to_tell": 3}, "mean_difference": 0.0933, "mean_absolute_difference_as_percent_of_the_mean_size": 6.3, "mean_absolute_difference_in_changes_between_members_as_percent_of_their_mean_size": null}, "r²SCAN+rVV10 against HSE06": {"on_each_member's_sign": {"agree": 3, "disagree": 0}, "on_each_pair's_order": {"agree": 0, "disagree": 0, "too_close_to_tell": 3}, "mean_difference": 0.0567, "mean_absolute_difference_as_percent_of_the_mean_size": 3.8, "mean_absolute_difference_in_changes_between_members_as_percent_of_their_mean_size": null}, "RPBE against HSE06": {"on_each_member's_sign": {"agree": 3, "disagree": 0}, "on_each_pair's_order": {"agree": 0, "disagree": 0, "too_close_to_tell": 3}, "mean_difference": 0.303, "mean_absolute_difference_as_percent_of_the_mean_size": 20.4, "mean_absolute_difference_in_changes_between_members_as_percent_of_their_mean_size": null}}}]}